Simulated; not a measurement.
{"formula": "CaCuF4", "space_group": "I4/mcm", "property": "magnetic ground state among collinear orders", "method": {"name": "r²SCAN", "program": "dft", "known_error": "On insulators without a U in our tests, it told rightly whether a magnet has a net moment or is an antiferromagnet in 124 of 135, missed measured ordered moments by 0.4 μB on average, and gave an order to 9 of 22 that really have none."}, "notes": ["The moments are spins alone, and a site's is that within a sphere whose radius is about 0.4 of its atom's shortest bond."], "caution": "Some of these results are doubtful; see the notes after them.", "structure": {"cell": {"a": 5.388, "c": 10.294}, "sites": [["Ca", "4a", 0, 0, 0.25], ["Cu", "4d", 0, 0.5, 0], ["F", "16l", 0.1787, 0.6787, 0.1278]], "relaxed_in": "r²SCAN", "starting_structure": "a measured one from the Crystallography Open Database"}, "values": {"magnetic_order": "antiferromagnetic", "kind_of_order_is_decided_in_this_method": true, "net_moment_μB_per_formula_unit": 0.0, "site_moments_μB": {"Cu": [0.77, -0.77], "F": [0.06, -0.06]}, "list_of_orders": [{"order": "the ground state's order (spins opposed in none of the Cu–Cu pairs at 3.81 Å and all at 5.15 Å)", "energy_meV_per_magnetic_atom": -1.6}, {"order": "spins opposed in all of the Cu–Cu pairs at 3.81 Å and none at 5.15 Å", "energy_meV_per_magnetic_atom": -1.4}, {"order": "spins opposed in half of the Cu–Cu pairs at 3.81 Å and all at 5.15 Å", "energy_meV_per_magnetic_atom": -0.7}, {"order": "spins opposed in half of the Cu–Cu pairs at 3.81 Å and none at 5.15 Å", "energy_meV_per_magnetic_atom": -0.7}, {"order": "parallel spins", "energy_meV_per_magnetic_atom": 0}]}, "ground_state": {"method": "r²SCAN", "program": "dft", "energy_above_hull_meV_per_atom": 0}, "notes_on_the_results": {"notes": ["By their coarse meshes of k-points, the list's energies can be several meV off.", "Spins are parallel out to 3.81 Å, and opposed in all of the Cu–Cu pairs at 5.15 Å and in none at 5.39 Å. The spins form alternating (001) layers, 5.1 Å apart.", "This is the lowest state found from eight collinear starts. The list's distances and energies, per Cu, are from rougher runs with fewer k-points, on the structure relaxed from parallel spins. With the full k-points, and relaxed only where that promised a gain, this state lies 1.6 meV per Cu below parallel spins. The list leaves out further states, from −0.7 up.", "Without a U, the gap in r²SCAN of a compound with moments on an open d shell can be several times too narrow."]}}